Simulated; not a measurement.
{"formula": "AgMg2InTe4", "space_group": "I-42m", "property": "effective masses", "method": {"name": "r²SCAN+rVV10 without spin–orbit coupling or phonons, as the bare bands' conductivity masses, averaged over each edge's carriers at 300 K", "program": "The DFT code and BoltzTraP2 26.3.1", "known_error": "In our tests against HSE06 with spin–orbit coupling, r²SCAN's mean masses were 8% off for the electrons of 12 semiconductors and 13% off for the holes of nine, which were mostly too light."}, "notes": ["A carrier's mass is the harmonic mean over directions.", "The distance to the next band is the least at one k-point, among the states within 0.1 eV of the edge.", "Spin–orbit coupling on its heavy atoms can change the masses markedly.", "Spin–orbit coupling splits a degenerate valence top, and can make the holes' density-of-states mass lighter.", "The remaining notes are on the crystal's structure and ground state.", "r²SCAN+rVV10 puts Cu's and Ag's filled d levels too high, so such a compound's gap is typically 0.6 to 1.1 eV too narrow, and can close.", "With spin–orbit coupling a gap in r²SCAN+rVV10 is usually too narrow, so it needn't be nearer the real one than the gap without."], "structure": {"cell": {"a": 6.483, "c": 12.724}, "sites": [["Ag", "2a", 0, 0, 0], ["Mg", "4d", 0, 0.5, 0.25], ["In", "2b", 0, 0, 0.5], ["Te", "8i", 0.2496, 0.2496, 0.1259]], "relaxed_in": "r²SCAN+rVV10", "starting_structure": "a calculated one from the Alexandria database"}, "values": {"electron_mass_mₑ": 0.18, "electron_masses_by_direction_mₑ": {"in the ab plane": 0.17, "along c": 0.2}, "electron_density_of_states_mass_mₑ": 0.17, "effective_density_of_conduction_states_at_300_K_per_cm3": 1.7e+18, "conduction_bottom_at": "Γ", "distance_to_the_next_conduction_band_eV": 1.03, "hole_mass_mₑ": 0.77, "hole_masses_by_direction_mₑ": {"in the ab plane": 0.75, "along c": 0.83}, "hole_density_of_states_mass_mₑ": 2.5, "effective_density_of_valence_states_at_300_K_per_cm3": 1e+20, "valence_top_at": "Γ", "distance_to_the_next_valence_band_eV": 0.0}, "ground_state": {"method": "r²SCAN+rVV10", "program": "dft", "energy_above_hull_meV_per_atom": 9, "magnetic_order": "none"}, "notes_on_the_results": {"notes": ["Two bands meet at the valence top."]}, "run_times": {"this_property": ["r²SCAN+rVV10 single point with band energies (8 atoms, 32 k-points, bands at 27 k-points): 35 s on 4 vCPUs (Intel Xeon).", "r²SCAN+rVV10 single point with band energies, 5 runs (8 atoms, 32 k-points): from 17 s (bands at 158 k-points) to 25 s (bands at 320 k-points) on 16 vCPUs (AMD EPYC), summing to 1.7 min.", "BoltzTraP2, band interpolation and Boltzmann transport (8 atoms, 4 bands, 658 irreducible k-points): 12 s on 4 vCPUs (Intel Xeon).", "Together these used 30 vCPU-minutes."]}}